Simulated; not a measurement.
{"material": "amorphous SiO₂/largely crystalline HfO₂ with an oxide layer of 75% Gd and 25% Th", "family": "dipole layers between amorphous silica and largely crystalline hafnia", "design": {"dopant": "Gd", "codopant": "Th", "share": 25}, "added_cations_1e14_per_cm2": {"Gd": 5.44, "Th": 1.81}, "method": "Learned potentials made this structure. NEP89 quenched the two films, and PET-MAD relaxed them, and then, with every mass set to 25 u, melted the middle of the stack at 5000 K, held it at 3200 K for 4.5 ps, cooled it to 1400 K in 9 ps and then to 100 K, and relaxed it. r²SCAN in VASP at 420 eV (PAW, Γ point, dipole correction) then relaxed it for up to 12 steps, towards 0.12 eV/Å. Atoms tagged 0 stayed where the potentials put them, and those tagged 2 moved as one body. A threshold shift is the vacuum step of a blank, which is the same stack with a layer of HfO₂, less this stack's. The learned potential is poor for open 4f shells, so it melted Y in place of Gd, and only the DFT relaxation tells the two apart. There Gd is trivalent, with its 4f electrons held in the core, so their levels are left out of the gap. Our DFT code has no PAW file of Eu, Gd or Yb with 4f in the core, so VASP calculated these cells. The undoped ones are our DFT code's.", "check_against_measurements": "This method missed its check: for six elements, differences between mean shifts were 0.32 V off, where 0.25 was allowed and predicting no change gives 0.44. That supports a large change's direction, and not its size. The other quantities are unchecked. Measured with Gd alone, in other stacks: about −0.35 V from a cap of unknown dose, though +0.11 V without the gate's silicon overlayer (Caraveo-Frescas et al., Applied Physics Letters, 2012). No measured shift was compared for Th.", "limits": "There is no silicon channel, gate metal or fixed charge, and the layer was put at the interface by hand. The potentials have no explicit long-range electrostatics. PET-MAD's energies favour large dipoles more than r²SCAN's do, so it probably exaggerates differences between layers. The slab's free faces can set its gap. The melt's height is fixed by an assumed volume for each oxide, which the added thickness mostly repeats.", "note": "This is one small glass. Its step scatters from glass to glass by 0.6 to 1.2 V, depending on the layer, so only the mean of many is a prediction. A state's shares are of its weight inside VASP's PAW spheres, and another division would give other shares.", "zero_of_the_shifts": "The blank only adds HfO₂ to HfO₂, which should shift nothing, yet its vacuum step lies 0.26 ± 0.05 V from that of the stack with no layer, for an unknown cause. So the zero of these shifts is unsure by about that much, and those from the blank were mostly more negative than the measured ones.", "threshold_shift_of_all_cells_V": {"mean": -0.355, "standard_error": 0.073, "cells": 128, "mean_from_the_stack_with_no_layer": -0.09}, "r2SCAN": {"vacuum_step_hafnia_less_silica_eV": -1.645, "slab_gap_eV": 3.989, "highest_filled_state_shares": {"O": 0.9, "Si": 0.0, "Hf": 0.1, "Gd": 0.0, "Th": 0.0}, "lowest_empty_state_shares": {"O": 0.19, "Si": 0.0, "Hf": 0.78, "Gd": 0.02, "Th": 0.01}, "threshold_shift_V": 0.027, "largest_force_left_eV_per_angstrom": 0.084, "dopants": {"Gd": {"effective_coordination_number": 5.5, "oxygen_bond_angstrom": 2.307, "share_of_its_oxygens_on_Si": 0.45, "share_of_its_oxygens_on_Hf": 0.62}, "Th": {"effective_coordination_number": 6.13, "oxygen_bond_angstrom": 2.354, "share_of_its_oxygens_on_Si": 0.46, "share_of_its_oxygens_on_Hf": 0.62}}, "Si_O_Si_bridges": 41, "oxygens_on_one_Si": 14, "O_O_bonds": 0}, "structure_from_the_learned_potentials": {"cell_angstrom": [10.5, 10.5, 30.0], "elements": "O O O O O O Si Si O Si Si O Si Si O O O Si O O O O O Si O Si O O O O O O Si O O Si Si Si O Si O O O O Si O O O Si O O Si Si Si O Si O O O Si O Si O O O Si O O O Si O O O Hf O Hf O O Hf O O O O O Hf Hf O O O O O O Hf O Hf O O O O Hf O O O O O O Hf Hf Hf Hf O O Hf O O O Hf Hf O O O Hf O O O Hf Hf Hf O Hf O O O Hf Hf O O Hf O O O O O Hf O Gd O O O Gd O O Gd O Gd Gd O Th O O Th Gd O O O", "tags": "010010110101110000001111100001100101110110010101000011100010001111111111211221122212122212112112111122211112121122222122212122222121121112112111111111111111111111111", "positions_angstrom": [[6.141, 8.973, 7.655], [0.419, 4.227, 13.316], [9.391, 1.949, 9.415], [10.166, 5.298, 6.609], [1.05, 7.771, 10.188], [6.963, 2.756, 8.768], [8.327, 3.228, 9.579], [1.676, 1.288, 14.003], [1.742, 6.793, 5.837], [4.749, 8.78, 10.766], [8.683, 5.002, 7.215], [8.971, 0.239, 11.48], [6.838, 1.973, 13.94], [5.979, 7.284, 17.084], [5.403, 3.307, 6.81], [3.148, 7.397, 8.014], [1.824, 9.548, 8.338], [3.17, 6.574, 6.609], [3.683, 3.306, 8.788], [4.172, 9.455, 9.404], [6.277, 8.528, 11.347], [7.829, 6.754, 13.01], [0.287, 7.917, 12.706], [3.405, 3.306, 10.399], [4.26, 7.218, 10.518], [0.199, 6.823, 6.36], [8.494, 9.266, 6.931], [4.538, 7.1, 5.881], [6.724, 8.22, 5.36], [5.69, 1.415, 12.951], [4.184, 9.896, 11.844], [7.877, 6.436, 6.994], [0.592, 8.653, 8.925], [1.864, 3.54, 10.984], [10.077, 9.801, 9.409], [9.042, 0.417, 9.879], [0.779, 6.968, 11.535], [6.481, 7.148, 12.263], [7.638, 0.006, 9.169], [4.387, 7.808, 14.508], [1.668, 8.527, 19.087], [3.407, 5.007, 6.861], [8.854, 4.558, 8.789], [10.336, 5.579, 11.272], [5.357, 8.448, 6.298], [2.783, 7.558, 14.71], [4.016, 9.436, 6.64], [5.73, 3.2, 17.793], [8.147, 7.855, 6.149], [7.968, 3.675, 6.53], [6.979, 1.038, 6.822], [7.304, 10.127, 7.643], [4.277, 0.96, 12.258], [5.033, 5.794, 10.265], [9.35, 10.06, 14.119], [4.506, 4.257, 7.776], [0.11, 7.644, 7.761], [5.345, 5.358, 8.69], [5.162, 7.109, 13.259], [3.329, 9.028, 8.089], [9.567, 7.525, 5.381], [6.842, 2.643, 7.158], [8.119, 3.543, 11.121], [0.473, 1.223, 12.918], [3.963, 1.91, 10.984], [9.426, 0.667, 12.955], [4.219, 4.581, 10.955], [1.57, 0.057, 15.074], [6.389, 5.936, 11.135], [1.118, 4.649, 11.917], [2.037, 6.014, 12.037], [3.137, 1.311, 13.359], [10.376, 3.594, 24.638], [3.098, 10.138, 18.808], [8.769, 8.051, 18.615], [10.374, 10.284, 23.113], [5.125, 9.166, 22.825], [7.039, 5.301, 20.836], [5.169, 6.555, 20.414], [5.124, 6.444, 22.626], [5.125, 3.914, 22.816], [6.872, 3.595, 24.636], [2.994, 0.151, 20.782], [8.624, 9.17, 22.82], [6.848, 9.44, 19.264], [6.874, 5.033, 23.106], [10.377, 6.4, 24.578], [10.372, 1.151, 24.59], [6.851, 7.747, 20.37], [1.624, 9.164, 22.821], [8.443, 0.167, 18.746], [3.447, 7.358, 20.799], [1.624, 7.692, 24.21], [5.028, 7.159, 18.42], [1.516, 7.002, 20.554], [8.625, 3.919, 22.824], [1.757, 5.714, 19.058], [8.231, 3.024, 18.84], [6.729, 1.191, 15.426], [8.705, 6.667, 20.392], [5.132, 1.193, 22.629], [8.624, 6.447, 22.624], [3.371, 8.84, 24.64], [7.165, 10.36, 20.963], [10.448, 5.426, 21.014], [10.493, 9.804, 17.015], [6.466, 3.722, 19.657], [1.624, 2.445, 24.215], [9.134, 6.578, 16.968], [5.124, 7.694, 24.213], [7.111, 6.13, 17.115], [9.397, 1.662, 16.35], [10.377, 5.031, 23.107], [3.375, 6.398, 24.582], [1.629, 6.442, 22.624], [10.373, 8.842, 24.637], [3.374, 10.279, 23.112], [0.854, 1.258, 16.798], [6.874, 6.401, 24.581], [6.875, 8.843, 24.639], [8.626, 1.199, 22.629], [1.427, 1.508, 20.658], [1.626, 3.912, 22.82], [3.132, 1.296, 17.424], [3.376, 3.592, 24.637], [3.375, 5.03, 23.107], [8.624, 7.697, 24.208], [5.126, 2.447, 24.211], [3.377, 1.15, 24.581], [8.469, 1.467, 20.483], [1.62, 1.192, 22.632], [1.137, 0.626, 18.809], [8.972, 8.02, 15.666], [6.875, 10.285, 23.114], [0.329, 4.17, 19.338], [10.256, 0.104, 20.9], [3.347, 9.088, 17.113], [8.625, 2.446, 24.215], [4.64, 4.713, 19.808], [6.788, 2.414, 20.953], [6.879, 1.152, 24.589], [10.193, 2.667, 20.565], [2.16, 3.162, 19.887], [10.28, 9.438, 19.14], [9.322, 5.524, 18.78], [4.799, 0.027, 16.321], [4.936, 7.019, 15.88], [4.812, 9.349, 14.607], [10.221, 7.991, 20.683], [2.804, 6.953, 17.238], [0.769, 3.268, 17.543], [5.138, 10.335, 18.753], [1.012, 4.506, 15.571], [6.558, 8.854, 17.055], [8.533, 4.716, 12.798], [8.42, 10.095, 16.164], [8.366, 1.825, 13.383], [7.764, 3.27, 16.594], [9.252, 4.839, 15.86], [0.68, 6.697, 16.424], [0.599, 8.47, 14.802], [3.473, 3.516, 18.094], [1.524, 2.439, 15.128], [2.933, 4.875, 16.558], [6.92, 3.553, 14.327]]}, "structure_after_r2SCAN": {"cell_angstrom": [10.5, 10.5, 30.0], "elements": "O O O O O O Si Si O Si Si O Si Si O O O Si O O O O O Si O Si O O O O O O Si O O Si Si Si O Si O O O O Si O O O Si O O Si Si Si O Si O O O Si O Si O O O Si O O O Si O O O Hf O Hf O O Hf O O O O O Hf Hf O O O O O O Hf O Hf O O O O Hf O O O O O O Hf Hf Hf Hf O O Hf O O O Hf Hf O O O Hf O O O Hf Hf Hf O Hf O O O Hf Hf O O Hf O O O O O Hf O Gd O O O Gd O O Gd O Gd Gd O Th O O Th Gd O O O", "tags": "010010110101110000001111100001100101110110010101000011100010001111111111211221122212122212112112111122211112121122222122212122222121121112112111111111111111111111111", "positions_angstrom": [[6.141, 8.973, 7.655], [0.421, 4.166, 13.249], [9.391, 1.949, 9.415], [10.166, 5.298, 6.609], [1.061, 7.764, 10.178], [6.963, 2.756, 8.768], [8.326, 3.225, 9.579], [1.746, 1.223, 13.974], [1.742, 6.793, 5.837], [4.741, 8.751, 10.752], [8.683, 5.002, 7.215], [8.979, 0.241, 11.473], [6.882, 1.93, 13.859], [5.99, 7.199, 17.009], [5.403, 3.307, 6.81], [3.148, 7.397, 8.014], [1.824, 9.548, 8.338], [3.17, 6.574, 6.609], [3.683, 3.306, 8.788], [4.172, 9.455, 9.404], [6.274, 8.513, 11.314], [7.82, 6.771, 13.007], [0.255, 7.824, 12.69], [3.418, 3.276, 10.392], [4.255, 7.193, 10.505], [0.199, 6.823, 6.36], [8.494, 9.266, 6.931], [4.538, 7.1, 5.881], [6.724, 8.22, 5.36], [5.784, 1.332, 12.838], [4.159, 9.853, 11.836], [7.877, 6.436, 6.994], [0.592, 8.653, 8.925], [1.869, 3.491, 10.944], [10.077, 9.801, 9.409], [9.044, 0.418, 9.872], [0.774, 6.922, 11.497], [6.482, 7.138, 12.236], [7.638, 0.006, 9.169], [4.367, 7.732, 14.449], [1.674, 8.437, 19.034], [3.407, 5.007, 6.861], [8.854, 4.558, 8.789], [10.338, 5.536, 11.21], [5.357, 8.448, 6.298], [2.77, 7.449, 14.656], [4.016, 9.436, 6.64], [5.77, 3.089, 17.736], [8.147, 7.855, 6.149], [7.968, 3.675, 6.53], [6.979, 1.038, 6.822], [7.304, 10.127, 7.643], [4.32, 0.916, 12.226], [5.037, 5.769, 10.268], [9.419, 10.037, 14.086], [4.506, 4.257, 7.776], [0.11, 7.644, 7.761], [5.345, 5.358, 8.69], [5.136, 7.057, 13.19], [3.329, 9.028, 8.089], [9.567, 7.525, 5.381], [6.842, 2.643, 7.158], [8.105, 3.522, 11.119], [0.559, 1.158, 12.866], [3.979, 1.877, 10.972], [9.492, 0.652, 12.93], [4.234, 4.548, 10.96], [1.627, -0.013, 15.037], [6.406, 5.918, 11.117], [1.111, 4.605, 11.853], [2.036, 5.964, 11.985], [3.232, 1.286, 13.381], [10.386, 3.517, 24.547], [3.117, 10.054, 18.75], [8.778, 7.964, 18.527], [10.384, 10.207, 23.022], [5.135, 9.089, 22.734], [7.058, 5.211, 20.752], [5.194, 6.456, 20.335], [5.134, 6.367, 22.535], [5.135, 3.837, 22.725], [6.883, 3.518, 24.545], [2.993, 0.056, 20.718], [8.634, 9.092, 22.729], [6.868, 9.346, 19.203], [6.885, 4.956, 23.015], [10.387, 6.323, 24.487], [10.382, 1.074, 24.499], [6.872, 7.655, 20.295], [1.634, 9.087, 22.73], [8.458, 0.067, 18.689], [3.453, 7.224, 20.682], [1.634, 7.615, 24.119], [5.062, 7.038, 18.355], [1.515, 6.904, 20.472], [8.636, 3.842, 22.733], [1.737, 5.603, 18.994], [8.244, 2.948, 18.791], [6.756, 1.154, 15.342], [8.712, 6.577, 20.308], [5.142, 1.116, 22.538], [8.635, 6.37, 22.532], [3.382, 8.763, 24.549], [7.186, 10.267, 20.889], [10.449, 5.332, 20.935], [10.518, 9.724, 16.949], [6.484, 3.614, 19.604], [1.635, 2.368, 24.124], [9.14, 6.505, 16.897], [5.134, 7.616, 24.122], [7.126, 6.045, 17.012], [9.421, 1.602, 16.334], [10.387, 4.954, 23.016], [3.385, 6.321, 24.491], [1.639, 6.364, 22.533], [10.383, 8.765, 24.546], [3.385, 10.202, 23.021], [0.86, 1.186, 16.75], [6.884, 6.324, 24.49], [6.885, 8.766, 24.548], [8.636, 1.122, 22.538], [1.417, 1.407, 20.578], [1.637, 3.835, 22.729], [3.133, 1.208, 17.396], [3.386, 3.515, 24.546], [3.386, 4.953, 23.016], [8.634, 7.62, 24.117], [5.136, 2.37, 24.12], [3.387, 1.073, 24.49], [8.483, 1.37, 20.409], [1.631, 1.115, 22.541], [1.14, 0.525, 18.741], [8.992, 7.941, 15.597], [6.885, 10.208, 23.023], [0.311, 4.068, 19.274], [10.27, 0.003, 20.825], [3.369, 9.021, 17.073], [8.635, 2.369, 24.124], [4.669, 4.618, 19.756], [6.82, 2.32, 20.9], [6.889, 1.075, 24.498], [10.193, 2.561, 20.496], [2.131, 3.07, 19.841], [10.297, 9.341, 19.063], [9.324, 5.436, 18.7], [4.801, 0.005, 16.254], [4.945, 6.95, 15.809], [4.766, 9.281, 14.549], [10.22, 7.89, 20.586], [2.814, 6.872, 17.21], [0.804, 3.194, 17.489], [5.154, 10.228, 18.713], [1.031, 4.458, 15.486], [6.555, 8.766, 17.004], [8.52, 4.703, 12.821], [8.412, 10.014, 16.116], [8.45, 1.822, 13.389], [7.766, 3.207, 16.526], [9.238, 4.78, 15.763], [0.665, 6.636, 16.397], [0.617, 8.411, 14.771], [3.471, 3.44, 18.048], [1.553, 2.364, 15.098], [2.969, 4.801, 16.476], [6.895, 3.511, 14.249]]}, "run_times": ["melt and quench of 2 cells with the learned potential PET-MAD, 64 runs (165 atoms): 2,091 to 6,829 s each on 4 vCPUs (AMD EPYC, Intel Xeon).", "r²SCAN relaxation in VASP, 128 runs (165 atoms): 1,042 to 4,880 s each on 16 vCPUs (AMD EPYC, Intel Xeon).", "HSE06 single point in VASP, 4 runs (165 atoms): 1,781 to 2,546 s each on 16 vCPUs (AMD EPYC)."]}